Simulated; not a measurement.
{"formula": "Bi17W3O33", "space_group": "P1", "property": "orbital make-up of the electronic states", "method": {"name": "r²SCAN+U (U = 3 eV on W), with Löwdin's projections of the states", "program": "our DFT code", "known_error": "In our tests on eleven compounds of Cr to Ni, VASP's U, which acts on other orbitals than our DFT code's, gave the d states 1 to 9 points more of the valence edge, in one made the lowest empty state another band's, and moved the d states' centre up by up to 0.4 eV and the anion's p down by up to 0.6 in the five where those were compared, while another choice of orbitals often changes a share by 10 to 60% of itself."}, "notes": ["Our DFT code projects the states on free atoms' orbitals, made orthogonal by Löwdin's method, and our own script averages over energy, so counts and shares are approximate.", "A shell's centre is the mean energy of the middle 80% of its filled states, over all its element's atoms, and its marks are the means around their 10% and 90% points. Its count includes its share of the bonds, so a formally empty shell has one too.", "What a shell has below the lowest energy that is counted, as in the 2s bands of N, O and F, is left out, so its count can be short.", "Energies are from the valence-band top, and states are counted down to −12 eV, or −17 for Bi 6s. A shell may have gaps between its marks, so its centre is a mean and needn't be a level. Weight in a distant band can pull a mark far out, and the centre too.", "The U lowers the filled states of the shell that it acts on and raises the empty ones, so these figures depend on its size.", "The shares of the highest filled and the lowest empty state are means over any states that are degenerate with them. Those within 0.3 eV can differ, since a flatter band nearby can outweigh that state.", "The rest of the states lies in shells that aren't named, such as most elements' outer s, or in no orbital, as between the atoms. Most metals' empty p shells aren't projected on, so their neighbours' counts and shares take in part of that weight.", "These states are calculated without spin–orbit coupling, which would split Bi 6p and W 5d.", "The remaining notes are on the crystal's structure and ground state.", "The gap in r²SCAN+U may be too narrow, but a U on Mo or W can also open a gap in a crystal that is really a metal.", "The magnetic orders were compared without spin–orbit coupling, which is strong on W, and can change which is lowest.", "r²SCAN+U can choose the wrong magnetic order, or give one to a crystal that really has none.", "A U can give moments to a compound with one d electron that really has none, as it does the metal SrVO₃, and VO₂, whose ions really pair."], "caution": "The crystal's structure or ground state is in some doubt; see the notes after the results.", "values": {"filled_shells": {"Bi 6s": {"electrons_per_atom": 1.7, "centre_eV": -9.75, "lower_mark_eV": -11.6, "upper_mark_eV": -2.6}, "Bi 6p": {"electrons_per_atom": 1.4, "centre_eV": -4.83, "lower_mark_eV": -6.7, "upper_mark_eV": -1.9}, "W 5d": {"electrons_per_atom": 3.1, "centre_eV": -5.59, "lower_mark_eV": -6.8, "upper_mark_eV": -2.6}, "O 2p": {"electrons_per_atom": 5.0, "centre_eV": -4.11, "lower_mark_eV": -7.0, "upper_mark_eV": -2.3}}, "shares_within_0.3_eV_of_the_valence_band_top_percent": {"Bi 6p": 40, "O 2p": 31, "W 5d": 22, "Bi 6s": 4, "the rest": 3}, "shares_within_0.3_eV_of_the_conduction_band_bottom_percent": {"Bi 6p": 60, "O 2p": 15, "W 5d": 8, "Bi 6s": 4, "the rest": 13}, "shares_of_the_highest_filled_state_percent": {"W 5d": 36, "O 2p": 36, "Bi 6p": 23, "Bi 6s": 3, "the rest": 3}, "shares_of_the_lowest_empty_state_percent": {"Bi 6p": 64, "O 2p": 13, "W 5d": 5, "Bi 6s": 3, "the rest": 15}, "other_spins_edge_below_the_valence_band_top_eV": 0.24, "other_spins_edge_above_the_conduction_band_bottom_eV": 0.01, "top_and_bottom_have_opposite_spins": false}, "structure": {"cell": {"a": 10.25, "b": 10.488, "c": 10.28, "alpha": 108.45, "beta": 101.93, "gamma": 116.67}, "sites": [["Bi", "1a", 0, 0, 0], ["Bi", "1a", 0.0059, 0.3335, 0.9227], ["Bi", "1a", 0.0441, 0.7053, 0.8195], ["Bi", "1a", 0.1975, 0.3825, 0.6352], ["Bi", "1a", 0.2424, 0.7529, 0.5219], ["Bi", "1a", 0.312, 0.1063, 0.4223], ["Bi", "1a", 0.3277, 0.447, 0.328], ["Bi", "1a", 0.4271, 0.1508, 0.1236], ["Bi", "1a", 0.4942, 0.5274, 0.0449], ["Bi", "1a", 0.5431, 0.8505, 0.9191], ["Bi", "1a", 0.586, 0.1985, 0.8096], ["Bi", "1a", 0.6149, 0.5613, 0.705], ["Bi", "1a", 0.6901, 0.9189, 0.6334], ["Bi", "1a", 0.7297, 0.2649, 0.5251], ["Bi", "1a", 0.7598, 0.5897, 0.4041], ["Bi", "1a", 0.8267, 0.9567, 0.2839], ["Bi", "1a", 0.9022, 0.6382, 0.1134], ["W", "1a", 0.1243, 0.0668, 0.7073], ["W", "1a", 0.4237, 0.818, 0.2377], ["W", "1a", 0.9085, 0.296, 0.2127], ["O", "1a", -0.0429, 0.8524, 0.6022], ["O", "1a", 0.0677, 0.2859, 0.1164], ["O", "1a", 0.0315, 0.5172, 0.3039], ["O", "1a", 0.2378, 0.3052, 0.8091], ["O", "1a", 0.2343, 0.1188, 0.1895], ["O", "1a", 0.205, 0.0809, 0.8945], ["O", "1a", 0.2762, 0.0528, 0.6518], ["O", "1a", 0.3259, 0.8547, 0.3835], ["O", "1a", 0.3147, 0.8466, 0.1041], ["O", "1a", 0.3695, 0.6131, 0.2226], ["O", "1a", 0.3537, 0.3505, 0.5362], ["O", "1a", 0.3326, 0.6118, 0.5219], ["O", "1a", 0.4519, 0.5916, 0.8204], ["O", "1a", 0.5041, 0.9413, 0.7054], ["O", "1a", 0.5126, 0.3971, 0.1967], ["O", "1a", 0.5094, 0.1963, 0.3561], ["O", "1a", 0.5513, 0.2447, 0.6172], ["O", "1a", 0.5574, 0.7906, 0.1154], ["O", "1a", 0.6303, 0.9852, 0.3914], ["O", "1a", 0.6017, 0.6072, 0.5005], ["O", "1a", 0.663, 0.4947, 0.9574], ["O", "1a", 0.6904, 0.8259, 0.7992], ["O", "1a", 0.7321, 0.711, 0.2704], ["O", "1a", 0.7354, 0.2729, 0.2468], ["O", "1a", 0.788, 0.0449, 0.094], ["O", "1a", 0.7666, 0.1956, 0.7259], ["O", "1a", 0.8178, 0.5297, 0.6212], ["O", "1a", 0.8245, 0.2929, 0.0134], ["O", "1a", 1.0502, 1.1084, 0.54], ["O", "1a", 0.9179, 0.8524, 0.1248], ["O", "1a", 0.9476, 0.0887, 0.7885], ["O", "1a", 1.0163, 0.2751, 0.3618], ["O", "1a", 0.9589, 0.5639, 0.9295]], "relaxed_in": "r²SCAN+U (U = 3 eV on W)", "starting_structure": "a calculated one from the Materials Project"}, "ground_state": {"method": "r²SCAN+U", "program": "our DFT code", "energy_above_hull_meV_per_atom": 53, "magnetic_order": "ferromagnetic", "kind_of_order_is_decided_in_this_method": false}, "notes_on_the_results": {"notes": ["The remaining notes are on the crystal's structure and ground state.", "The crystal's relaxation moved far from the starting structure.", "The magnetic order is undecided, since the lowest states are too close to rank with confidence. The spins lie 10.2 Å or more apart and hardly couple, so they would be paramagnetic at all but the lowest temperatures.", "The electrons with a U may settle in several states, and this is the lowest that a search found in this cell.", "The ground state's band edges weren't searched for again with spin–orbit coupling, so its gap with that may be too wide."]}, "run_times": {"this_property": ["Our DFT code, r²SCAN+U single point with density of states (53 atoms, 3×3×3 k-mesh, 7×7×7 k-mesh for the density of states, spin-polarised): 28 min on 16 vCPUs (AMD EPYC)."]}}